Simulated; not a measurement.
{"formula": "BaBi2Nb2O9", "space_group": "Cmc2_1", "property": "electric field gradients and quadrupole couplings", "method": {"name": "r²SCAN", "program": "dft", "known_error": "In our tests on 74 crystals, 83 quadrupole couplings of various elements lay typically 10% from the measured ones, and within 25% four times in five, though small ones can be far off."}, "notes": ["The gradients are for atoms at rest. Vzz is the tensor's principal value of largest size. A coupling is the size of eQVzz/h, for the isotope's tabulated quadrupole moment Q (Stone, IAEA, INDC(NDS)-0833, 2021, and for Bi arXiv:2503.19488). A site's number counts its element's sites in the structure's order. The gradients are calculated with harder PAW data than usual, which can change the gradients at elements other than Bi by about a tenth.", "Spin–orbit coupling is left out, which can move the gradients at and beside Bi. In our tests it moved some heavy elements' by next to nothing, and Bi's in Bi₂Se₃ by over half."], "caution": "Some of these results are doubtful; see the notes after them.", "values": {"sites": {"Ba": {"Vzz_1e21_V_per_m2": -1.04, "asymmetry": 0.86, "isotope": "137Ba", "quadrupole_coupling_size_MHz": 5.92, "highest_NQR_line_MHz": 3.31}, "Bi": {"Vzz_1e21_V_per_m2": -55.3, "asymmetry": 0.37, "Vzz_axis": "at 38° to its shortest bond (to O)", "isotope": "209Bi", "quadrupole_coupling_size_MHz": 565, "highest_NQR_line_MHz": 93.0}, "Nb": {"Vzz_1e21_V_per_m2": -5.53, "asymmetry": 0.76, "isotope": "93Nb", "quadrupole_coupling_size_MHz": 42.8, "highest_NQR_line_MHz": 6.79}, "O1": {"Vzz_1e21_V_per_m2": 3.59, "asymmetry": 0.09, "isotope": "17O", "quadrupole_coupling_size_MHz": 2.23, "highest_NQR_line_MHz": 0.666}, "O2": {"Vzz_1e21_V_per_m2": 2.01, "asymmetry": 0.59, "isotope": "17O", "quadrupole_coupling_size_MHz": 1.24, "highest_NQR_line_MHz": 0.352}, "O3": {"Vzz_1e21_V_per_m2": 1.88, "asymmetry": 0.39, "isotope": "17O", "quadrupole_coupling_size_MHz": 1.16, "highest_NQR_line_MHz": 0.339}, "O4": {"Vzz_1e21_V_per_m2": 2.58, "asymmetry": 0.63, "isotope": "17O", "quadrupole_coupling_size_MHz": 1.6, "highest_NQR_line_MHz": 0.449}, "O5": {"Vzz_1e21_V_per_m2": 5.34, "asymmetry": 0.89, "isotope": "17O", "quadrupole_coupling_size_MHz": 3.3, "highest_NQR_line_MHz": 0.89}}}, "structure": {"cell": {"a": 25.064, "b": 5.643, "c": 5.69}, "sites": [["Ba", "4a", 0, 0.2496, 0], ["Bi", "8b", 0.2008, 0.2566, 0.1121], ["Nb", "8b", 0.0857, 0.2504, 0.5134], ["O", "4a", 0, 0.2464, 0.4849], ["O", "8b", 0.0783, 0.4992, 0.7362], ["O", "8b", 0.0802, 0.0008, 0.2351], ["O", "8b", 0.1596, 0.2608, 0.4707], ["O", "8b", 0.2498, 0.0048, 0.2986]], "relaxed_in": "r²SCAN", "starting_structure": "a calculated one from the Alexandria database"}, "ground_state": {"method": "r²SCAN", "program": "dft", "energy_above_hull_meV_per_atom": 0, "magnetic_order": "none"}, "notes_on_the_results": {"notes": ["By Löwdin's projections, Bi's p orbital along the axis of Vzz holds 0.64 electrons, and the two across it 0.49 each on average. These counts move charge from anions to cations, so they compare only between sites with like neighbours, and to about 0.03 electron. In our tests an imbalance of under 0.2 electron followed the gradient poorly.", "Where the asymmetry is near 1, Vzz's sign and axis say little.", "The remaining notes are on the crystal's structure and ground state.", "Without spin–orbit coupling, a wide gap in r²SCAN of an oxide of Bi is typically within about 10% of the measured edge of absorption."]}, "run_times": {"this_property": ["r²SCAN single point with electric field gradients (28 atoms, 100 k-points, 800 eV cutoff): 51 s on 16 vCPUs (AMD EPYC).", "r²SCAN single point (28 atoms, 100 k-points): 22 s on 16 vCPUs (AMD EPYC).", "Together these used 19 vCPU-minutes."]}}